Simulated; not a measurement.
{"film": "amorphous In–Ga–Zn oxide (In:Ga:Zn = 1:4:1)", "defect": "one added H", "series": "Added H atoms in amorphous In–Ga–Zn oxide (In:Ga:Zn = 1:4:1), from site to site", "method": "Plane-wave PAW DFT in our DFT code, at the one k-point (¼, ¼, ¼) and at the film's own fixed lattice. r²SCAN found the structures, with the middle of a smooth cutoff at 330 eV in the searches and then at 540 eV. HSE06, DD-PBE0 and HISS are single points at those structures, at 510 eV. DD-PBE0 has 1/ε∞ = 0.294 of exact exchange, by the film's calculated ε∞, and HISS is a double range-separated hybrid. An even number of electrons was relaxed without spin, and then tested for a lower magnetic state in r²SCAN, but in the hybrids only at saddles with a narrow gap. \"HSE06, relaxed\" is no single point, but has each structure converged again in HSE06. At each charge DFT relaxed starting structures about the site, and for a full shell that stayed there a learned potential proposed more. The lowest form at the site was taken, which needn't be the lowest in the cell. Where hops were searched, it then settled, step by step, into any lower minimum that it reaches with its electrons kept, either over less than 0.2 eV or, if that minimum is no hop away, by a way no higher than its lowest hop. Values are for the settled form unless they say otherwise. H was searched throughout one sphere, of radius 3.5 Å about an O, so its forms lie at different places. At +1 it's a hydroxyl. At −1 it was searched as H⁻ on metal, and separately as a hydroxyl beside two electrons that metals trap within 4.2 Å of the H, and a level takes the lower of those in each method unless it says otherwise. That second search mostly began by drawing two metals together as the O between them made way. It had no learned potential, hops or settling, so how fast its form arises is unknown, and charge 0 wasn't started from it. A formation energy has the Fermi level at the conduction edge, counts O from ½O₂ and H from ½H₂ at rest, and has Kumagai and Oba's correction for a charge's images. A level (q/q′) is the Fermi level at which those charges tie. Levels are counted from the same method's conduction edge in the perfect cell, with its atoms at rest, so a negative one is in the gap and a positive one in the band. That edge is at Γ, from a 2×2×2 mesh. Electrons that spread over more than a quarter of the atoms are the band's, and give no value. Atoms' shares and charges, lengths and harmonic wavenumbers are r²SCAN's. A free energy adds the ideal gas and three modes for each atom that comes or goes, and no other change in the film's vibrations or edges. To see whether the glass itself had relaxed, each full shell's form was undone, with any missing O put back in the best of up to 25 holes. A form one hop away wasn't, and may include such a gain. It's the end of one of the lowest few hops, and others may end lower. In, Ga and Zn count as bonded to O within 2.65, 2.35 and 2.5 Å, and to H within 2.45, 2.2 and 2.25. A bond to O is broken or made if it passes that by 0.15 Å on both sides. Coordinates are in Å from the O, the vacant site, the H or the middle of two H.", "film's_making": "The film is modelled by 8 cubic, periodic and stoichiometric cells of 174 atoms, with no surface and no hydrogen of their own. A learned potential cooled each from a melt, at 10 K/ps from 1,900 to 700 K, at no pressure. r²SCAN relaxed the cells to zero pressure, though a cube keeps a shear stress of about 1 GPa, and aged them: it put a vacancy (neutral, and +2) or a proton at each O, or a hydride beside each metal atom, relaxed, undid that and relaxed again, and kept any form that was over 0.04 eV lower with no O–O or metal–metal bond. A wider search can still find lower ones. A sputtered or ALD film isn't made so, and its structure may differ.", "known_errors": "At 34 sites r²SCAN's search was repeated with twice the effort and another seed. Of their 60 forms, 49 kept their energy within 0.05 eV. Seven came out lower, by up to 0.4 eV (about 30% of r²SCAN's gap), and four higher, by up to 0.75. Forms in five compositions were relaxed again in cells eight times as large, in r²SCAN at the lower cutoff and with no new search. Some bare vacancies then gave their electrons to the band, and fell by 0.4 to 1.5 eV (30% of r²SCAN's gap or more), so the small cell can hold forms that a film wouldn't. They were all three neutral ones whose filled level lay within 0.3 eV of the conduction edge, three of 13 from there to 0.7, and seven of nine at +1 within 0.6, but none of 13 deeper forms. With electrons kept at the defect, 39 levels moved by 0.05 eV (root mean square; 4% of that gap), and 81 formation energies by 0.06, but 20 others, in which more than five atoms move over 0.5 Å, by 0.18 (15%). At the same structures, 16 r²SCAN levels differed in VASP by 0.04 eV, and 40 formation energies by 0.07 (root mean squares; 3 and 5% of the gap). From each method's conduction edge, 29 levels lay on average 0.57 eV higher in r²SCAN than in the RPA with G₀W₀'s edge, and 0.40 higher in HSE06 (19 and 14% of G₀W₀'s gap). DD-PBE0's and HISS's differed from the RPA's by 2 and 5% of it (root mean squares), though their gaps are 17% wider. Those tests were made before the hydroxyl was searched at −1. With about twice the starts its energy stayed within 0.05 eV at 17 of 24 sites, fell at six, by up to 0.3 eV (about 25% of r²SCAN's gap), and rose at one, by 0.4. A site then also starts from the whole cell's other minima, which lowered about one in eight, by a median of 0.3 eV and up to 1.2. Others may be missed by as much. In cells eight times as large, 20 forms with two electrons trapped beside one H were relaxed again too. Five of the nine whose filled level lay over r²SCAN's conduction edge or within 0.3 eV of it gave them to the band, but none of 11 deeper ones. With their electrons kept, their levels moved by 0.05 eV (root mean square; 3% of r²SCAN's gap). With the hydroxyl, 13 r²SCAN levels differed in VASP by 0.02 eV (2% of the gap), and 11 lay on average 0.57 eV over the RPA's, HSE06's 0.36 over, DD-PBE0's 0.04 under and HISS's 0.06 over (19, 12, 1 and 2% of G₀W₀'s gap). The correction for images puts its whole charge at the H, which by a model of two point charges lowers its level by about 0.02 eV.", "lab_check": "We found no measured thermodynamic level or formation energy of this defect in an amorphous film, so those and their trends with composition are unchecked. r²SCAN and HSE06 make H a shallow donor in crystalline ZnO, In₂O₃ and β-Ga₂O₃, as H or muonium is observed to be, while DD-PBE0 and HISS put its (+1/−1) level 0.3 eV under β-Ga₂O₃'s conduction edge. In dense amorphous InGaZnO₄ each method makes the lowest H⁺ stabler than the lowest H⁻ up to the conduction edge, in all eight cells, and in HSE06 no neutral atom was stable at any of 58 sites, as measured carriers and muons imply. A hydroxyl beside two trapped electrons, which was searched after that check, is stabler than the cell's lowest H⁺ at the edge in one of them in DD-PBE0 and HISS, and in none in r²SCAN or HSE06. With no bar set, H⁻'s filled level there (at the 50 or so sites where it stood out from the valence band) was on average 27% shallower in HSE06 than a measured state that grows with H but may be OH's, and 3 to 6% deeper in HISS and DD-PBE0. Five of hydrogen's harmonic wavenumbers in crystalline ZnO and In₂O₃ were 5.3% from measured ones in r²SCAN (root mean square, with the stretches' anharmonicity taken out), which just misses our bar of 5%. HSE06's gap of amorphous InGaZnO₄ is 21% under measured ones, and DD-PBE0's and HISS's are 8 to 9% over.", "cell": {"atoms": "In12 Ga48 Zn12 O102", "side_Å": 12.8, "film's_density_g/cm³": 5.53}, "site": "cell 8, site 91, an O that was chosen at random, apart from its cell's others", "cell's_gap_eV": {"r²SCAN": 1.56, "HSE06": 2.76, "DD-PBE0": 3.91, "HISS": 3.7, "HSE06, relaxed": 2.81}, "calculated_static_permittivity_in_the_correction": 11.9, "charges": [{"charge": "+1", "starting_structures": "65, of which 9 went to another place or bonding", "hydrogen_is": "a hydroxyl", "hydrogen": [{"nearest_O_Å": 0.984, "next_O_Å": 1.99, "between_those_O_Å": 2.97, "nearest_O's_metals": "Ga at 1.90 Å (4 O), Ga at 2.05 Å (5 O)", "Bader_charge_e": 0.62}], "from_the_chosen_site_Å": 2.72, "film's_change": {"furthest_move": "Zn by 0.56 Å", "move_over_0.5_Å": "1 Zn", "bonds_broken": "1 Zn–O", "bonds_made": "1 Zn–O"}, "atoms_within_3.5_Å_xyz": "H 0.00 0.00 0.00; O 0.02 -0.33 -0.93; O -0.11 0.58 1.90; O -2.25 0.26 0.12; Ga -1.61 0.69 -1.66; Ga -0.52 -2.15 -0.96; O 1.73 2.11 -0.39; Ga -1.89 1.37 1.50; O 0.66 -2.92 0.18; Zn 2.15 0.92 -1.88; O -1.22 2.44 -1.32; Ga 0.18 -0.94 2.90; In 2.48 -1.93 0.34; O 1.88 -1.37 2.28; Ga 0.51 3.11 -1.31; O -0.79 2.97 1.51; Ga 0.55 2.22 2.58; O -2.24 -2.57 -0.61", "H's_wavenumbers_cm⁻¹": [3394, 1122, 867], "formation_energy_eV": {"r²SCAN": -0.38, "HSE06": -0.16, "DD-PBE0": 0.3, "HISS": 0.18, "HSE06, relaxed": -0.12}, "of_which_the_images'_correction_in_r²SCAN_eV": 0.11, "to_add_for_a_free_energy_eV": {"for its H, against 0.05 bar of H₂": {"100 °C": 0.45, "250 °C": 0.58}}}, {"charge": "0", "searched_without": "any start from the hydroxyl beside trapped electrons, which with one electron may be a form too, and the lowest", "starting_structures": "3, of which 3 gave electrons to the conduction band", "no_form": "r²SCAN found none here, and the hybrids weren't tried."}, {"charge": "−1", "searched_as": "H⁻ on metal", "starting_structures": "45, of which 9 went to another place or bonding and 7 gave electrons to the conduction band", "hydrogen_is": "H on metal", "hydrogen": [{"nearest_O_Å": 2.479, "its_metals": "In at 1.90 Å (4 O), In at 2.10 Å (5 O)", "Bader_charge_e": -0.47}], "from_the_chosen_site_Å": 4.44, "film's_change": {"furthest_move": "O by 0.55 Å", "move_over_0.5_Å": "1 O", "bonds_broken": "1 Ga–O", "bonds_made": "1 Ga–O"}, "atoms_within_3.5_Å_xyz": "H 0.00 0.00 0.00; In -1.28 -0.70 -1.20; In -0.68 -0.44 1.94; O -2.33 -0.54 0.66; O 2.18 -0.03 -1.47; O 1.44 -0.11 2.31; Ga 1.21 1.39 -2.10; O -0.17 -2.43 1.38; O -0.45 0.64 -2.71; O -0.09 -2.38 -1.64; O 0.86 2.69 -0.86; Ga 0.78 -2.88 -0.10; In 2.93 -0.17 0.53; O 2.46 -2.22 0.19; O -1.36 1.46 2.80", "H's_wavenumbers_cm⁻¹": [1271, 1027, 614], "highest_filled_Kohn–Sham_level_with_over_8%_on_H,_where_near_or_over_the_valence_edge_eV": {"r²SCAN": -1.72, "HSE06": -2.66, "DD-PBE0": -3.75, "HISS": -3.5, "HSE06, relaxed": -2.68}, "formation_energy_eV": {"r²SCAN": 0.64, "HSE06": 0.41, "DD-PBE0": -0.11, "HISS": -0.12, "HSE06, relaxed": 0.4}, "of_which_the_images'_correction_in_r²SCAN_eV": 0.11, "to_add_for_a_free_energy_eV": {"for its H, against 0.05 bar of H₂": {"100 °C": 0.3, "250 °C": 0.42}}}, {"charge": "−1", "searched_as": "a hydroxyl beside two trapped electrons", "starting_structures": "92, of which 18 gave electrons to the conduction band, 22 went to another place or bonding and 2 trapped their charge elsewhere in the film", "hydrogen_is": "a hydroxyl", "hydrogen": [{"nearest_O_Å": 0.974, "next_O_Å": 2.01, "between_those_O_Å": 2.9, "nearest_O's_metals": "In at 2.11 Å (5 O), In at 2.17 Å (5 O)", "Bader_charge_e": 0.6}], "trapped_electrons": {"of_the_highest_filled_level": "Ga with 3 O has 30% (and gains 0.78 e), In with 5 O has 15% (and gains 0.34 e)", "closest_of_those_metals": "Ga–In at 2.68 Å, against 3.25 in the perfect film"}, "from_the_chosen_site_Å": 3.37, "film's_change": {"furthest_move": "O by 1.67 Å", "move_over_0.5_Å": "2 O", "bonds_broken": "2 Ga–O", "bonds_made": "1 Ga–O"}, "atoms_within_3.5_Å_xyz": "H 0.00 0.00 0.00; O -0.16 -0.95 0.12; O 1.15 1.53 -0.61; Ga 1.63 0.31 -1.90; O -0.01 -0.37 -2.63; In -0.86 -1.98 -1.58; In -0.75 -1.61 2.11; O -1.22 2.53 0.92; O 2.53 -1.15 -1.24; In -0.22 3.03 -1.03; Ga -0.45 1.97 2.53; O 1.68 -1.24 2.50; Zn 2.30 2.24 0.81; O 1.35 1.76 2.47; O -1.02 0.38 3.16; O -1.81 2.08 -1.96", "H's_wavenumbers_cm⁻¹": [3561, 1006, 532], "trapped_electrons'_Kohn–Sham_level_eV": {"r²SCAN": -0.49, "HSE06": -1.1, "DD-PBE0": -2.09, "HISS": -1.65, "HSE06, relaxed": -1.26}, "formation_energy_eV": {"r²SCAN": 0.75, "HSE06": 0.52, "DD-PBE0": 0.04, "HISS": 0.16, "HSE06, relaxed": 0.5}, "of_which_the_images'_correction_in_r²SCAN_eV": 0.1, "to_add_for_a_free_energy_eV": {"for its H, against 0.05 bar of H₂": {"100 °C": 0.43}}, "relaxed_at_+1,_in_r²SCAN_at_the_lower_cutoff": {"over_the_form_given_at_+1_eV": 0.62, "film's_furthest_atom_from_its_first_place_Å": 0.36}}], "level_(+1/−1)_from_the_conduction_edge_eV": {"r²SCAN": 0.51, "HSE06": 0.29, "DD-PBE0": -0.2, "HISS": -0.15, "HSE06, relaxed": 0.26}, "that_level_with_each_form_at_−1_eV": {"searched as H⁻ on metal": {"r²SCAN": 0.51, "HSE06": 0.29, "DD-PBE0": -0.2, "HISS": -0.15, "HSE06, relaxed": 0.26}, "searched as a hydroxyl beside two trapped electrons": {"r²SCAN": 0.56, "HSE06": 0.34, "DD-PBE0": -0.13, "HISS": -0.01, "HSE06, relaxed": 0.31}}, "stable_charge_at_the_conduction_edge,_before_any_hop": {"r²SCAN": "+1", "HSE06": "+1", "DD-PBE0": "−1", "HISS": "−1", "HSE06, relaxed": "+1"}, "those_methods_agree_on_it": false, "notes": ["In the first form at −1, it settled outside the places or the bonding that were searched, and the values are for where it went."], "note_on_the_runs": "A run of rough relaxations has up to four, with the time of all and the steps of the longest.", "run_times": ["rough r²SCAN relaxations of a search, in our DFT code, 32 runs (174 to 175 atoms): 37 to 735 s each on 8 vCPUs (AMD EPYC, Intel Xeon).", "relaxations with a learned potential, and not DFT, 2 runs (175 atoms): 4 to 5 s each on one shared H100.", "rough r²SCAN relaxations of a search, in our DFT code, 30 runs (174 to 175 atoms): 119 to 2,612 s each on 4 vCPUs (AMD EPYC, Intel Xeon).", "r²SCAN relaxation and single point, in our DFT code, 4 runs (174 to 175 atoms): 142 to 746 s each on 8 vCPUs (AMD EPYC, Intel Xeon).", "single points in HSE06, DD-PBE0, HISS, with the search for lower states, in our DFT code, 4 runs (174 to 175 atoms): 44 to 66 s each on one H100.", "HSE06 relaxation and single point, in our DFT code, 4 runs (174 to 175 atoms): 24 to 36 s each on one H100.", "r²SCAN force constants by finite differences, in our DFT code, 3 runs (175 atoms): 180 to 777 s each on 8 vCPUs (AMD EPYC, Intel Xeon).", "the molecule H₂ in each method, in our DFT code (2 atoms): 68 s on one H200.", "single points in r²SCAN, HSE06, DD-PBE0, HISS, with the search for lower states, in our DFT code (174 atoms): 137 s on one H100.", "single points in HSE06, with the search for lower states, in our DFT code (174 atoms): 43 s on one H100."]}